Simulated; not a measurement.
{"formula": "MgCdTe2", "space_group": "Pmn2_1", "property": "orbital make-up of the electronic states", "method": {"name": "r²SCAN+rVV10, with Löwdin's projections of the states", "program": "our DFT code", "known_error": "In our tests on 61 crystals, our DFT code and VASP agreed within 0.05 eV on a centre and 1 point on a share nine times in ten, but another choice of orbitals often changes a share by 10 to 60% of itself, and typically moves a centre by 0.1 eV, or by 0.3 for an early metal's d and 0.7 for a metal's p."}, "notes": ["Our DFT code projects the states on free atoms' orbitals, made orthogonal by Löwdin's method, and our own script averages over energy, so counts and shares are approximate.", "A shell's centre is the mean energy of the middle 80% of its filled states, over all its element's atoms, and its marks are the means around their 10% and 90% points. Its count includes its share of the bonds, so a formally empty shell has one too.", "In our tests against measurement (in arXiv:1505.05245 and arXiv:2007.11150), r²SCAN put the d states of Zn and Cd 1.6 to 3.2 eV too high.", "Energies are from the valence-band top, and states are counted down to −17 eV. A shell may have gaps between its marks, so its centre is a mean and needn't be a level. Weight in a distant band can pull a mark far out, and the centre too.", "The shares of the highest filled and the lowest empty state are means over any states that are degenerate with them. Those within 0.3 eV can differ, since a flatter band nearby can outweigh that state.", "These states are calculated without spin–orbit coupling, which would split Te 5p.", "The remaining notes are on the crystal's structure and ground state.", "The gap in r²SCAN+rVV10 is typically 20 to 30% too narrow, by our tests.", "With spin–orbit coupling a gap in r²SCAN+rVV10 is usually too narrow, so it needn't be nearer the real one than the gap without."], "caution": "Some of these results are doubtful; see the notes after them.", "values": {"filled_shells": {"Cd 4d": {"electrons_per_atom": 10.0, "centre_eV": -8.08, "lower_mark_eV": -8.3, "upper_mark_eV": -7.8}, "Te 5s": {"electrons_per_atom": 1.9, "centre_eV": -10.5, "lower_mark_eV": -10.8, "upper_mark_eV": -8.4}, "Te 5p": {"electrons_per_atom": 5.2, "centre_eV": -1.76, "lower_mark_eV": -3.6, "upper_mark_eV": -0.7}}, "shares_within_0.3_eV_of_the_valence_band_top_percent": {"Te 5p": 95, "Cd 4d": 3, "the rest": 3}, "shares_within_0.3_eV_of_the_conduction_band_bottom_percent": {"Te 5s": 23, "Te 5p": 12, "the rest": 65}, "shares_of_the_highest_filled_state_percent": {"Te 5p": 95, "Cd 4d": 3, "the rest": 2}, "shares_of_the_lowest_empty_state_percent": {"Te 5s": 27, "Te 5p": 5, "the rest": 68}}, "structure": {"cell": {"a": 4.587, "b": 7.908, "c": 7.498}, "sites": [["Mg", "2a", 0, 0.0815, 0], ["Cd", "2a", 0, 0.4142, 0.4996], ["Te", "2a", 0, 0.0777, 0.372], ["Te", "2a", 0, 0.4134, 0.8768]], "relaxed_in": "r²SCAN+rVV10", "starting_structure": "a calculated one from the Alexandria database"}, "ground_state": {"method": "r²SCAN+rVV10", "program": "our DFT code", "energy_above_hull_meV_per_atom": 3, "magnetic_order": "none"}, "notes_on_the_results": {"notes": ["The rest of the states lies in shells that aren't named, such as most elements' outer s, or in no orbital, as between the atoms. At the conduction-band bottom it is so large that the named shells are a poor description. Most metals' empty p shells aren't projected on, so their neighbours' counts and shares take in part of that weight."]}, "run_times": {"this_property": ["Our DFT code, r²SCAN+rVV10 single point with density of states (8 atoms, 96 k-points, 672-point k-mesh for the density of states): 23 s on 16 vCPUs (AMD EPYC)."]}}